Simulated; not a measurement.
{"formula": "ZrTi4Rh", "space_group": "C2/m", "property": "electric field gradients and quadrupole couplings", "method": {"name": "r²SCAN", "program": "dft", "known_error": "In our tests on 74 crystals, none a known magnet or with a U, 83 quadrupole couplings lay typically 10% from the measured ones, but small ones can be far off, and in four salts with nearly degenerate d orbitals Fe's Mössbauer splittings were mostly 1.6 to 3 times too large."}, "notes": ["The gradients are for atoms at rest. Vzz is the tensor's principal value of largest size. A coupling is the size of eQVzz/h, for the isotope's tabulated quadrupole moment Q (Stone, IAEA, INDC(NDS)-0833, 2021). A site's number counts its element's sites in the structure's order.", "The gradients are those of the magnetic state, whose order, uneven filling of the orbitals or slight distortion can give a site a gradient or an asymmetry that the structure's symmetry forbids. Where it makes a site's atoms differ, the largest is given. An NQR line leaves out the hyperfine field of that order, which would split it."], "caution": "Some of these results are doubtful; see the notes after them.", "values": {"sites": {"Zr": {"Vzz_1e21_V_per_m2": 4.07, "asymmetry": 0.33, "isotope": "91Zr", "quadrupole_coupling_size_MHz": 17.3, "highest_NQR_line_MHz": 5.09}, "Ti1": {"Vzz_1e21_V_per_m2": -0.91, "asymmetry": 0.64, "Vzz_axis": "at 22° to its shortest bond (to Rh)", "isotope": "49Ti", "quadrupole_coupling_size_MHz": 5.46, "highest_NQR_line_MHz": 1.12}, "Ti2": {"Vzz_1e21_V_per_m2": -2.8, "asymmetry": 0.94, "Vzz_axis": "along b", "isotope": "49Ti", "quadrupole_coupling_size_MHz": 16.7, "highest_NQR_line_MHz": 3.24}, "Rh": {"Vzz_1e21_V_per_m2": -4.44, "asymmetry": 0.88}}}, "structure": {"cell": {"a": 9.755, "b": 4.573, "c": 5.539, "beta": 122.79}, "sites": [["Zr", "2a", 0, 0, 0], ["Ti", "4i", 0.3004, 0, 0.6612], ["Ti", "4i", 0.3435, 0, 0.1862], ["Rh", "2c", 0, 0, 0.5]], "relaxed_in": "r²SCAN", "starting_structure": "a calculated one from the Alexandria database"}, "ground_state": {"method": "r²SCAN", "program": "dft", "energy_above_hull_meV_per_atom": 67, "magnetic_order": "antiferromagnetic", "kind_of_order_is_decided_in_this_method": false}, "notes_on_the_results": {"notes": ["At Zr and Rh, a coarser mesh of k-points may change the gradient by up to a quarter, or by 0.04 × 10²¹ V/m² where it is small.", "Where the asymmetry is near 1, Vzz's sign and axis say little.", "The remaining notes are on the crystal's structure and ground state.", "The magnetic order is undecided, since the lowest states are too close to rank with confidence. DFT often gives a metal weak moments that the real one lacks, so this one's may not be real."]}, "run_times": {"this_property": ["r²SCAN single point with electric field gradients, 2 runs (6 atoms, spin-polarised): 2.5 min (1,944 k-points) and 4.6 min (3,888 k-points) on 16 vCPUs (AMD EPYC)."]}}